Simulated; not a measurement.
{"property": "core-level binding energies and their shifts (XPS)", "surface": "bare Ru(0001)", "species": "MeSO3H (methanesulfonic acid), adsorbed whole. 2 of its O are each bonded to 1 Ru of the surface.", "structure_from": "r²SCAN+rVV10 in our DFT code relaxed it, after a search with a learned potential. It's the lowest structure found in which the adsorbate stays whole, but the search also met a lower product of a reaction. In that functional it lies at -1.14 eV from the clean slab and the free adsorbate.", "series": ["Core levels after adsorption of MeSO3H on the close-packed faces of bare metals, changing the metal", "Core levels after adsorption of MeSO3H on the metals, nitrides and oxides that meet in selective deposition, changing the surface", "Core levels after adsorption of MeSO3H on Ru(0001), changing how the surface is ended"], "slab": "The slab was cut from the bulk crystal, with 4 atomic layers. The lowest 2 are held at the bulk's places. Here its cell has 64 Ru, C, S, 3 O and 4 H in all, on 1.01 nm², which makes 0.99 of the added species per nm².", "definition": "A binding energy is the energy that takes one electron out of that atom's core shell, with the other electrons relaxed and the nuclei held, as in the main line of an X-ray photoelectron spectrum (XPS). It counts from the Fermi level. For a shift from a gas, the clean face's work function is added. A shift is this line less the other, so that a positive one is a higher binding energy. Its initial-state part is the change in the depth of the shell's Kohn–Sham level without a hole, and its final-state part is the rest, which is negative where the hole is better screened. Satellites, multiplets and vibrations are left out.", "method": "Plane-wave PAW DFT in VASP 6.6.1, in r²SCAN, RPBE and PBEsol, all on that one structure, with a cutoff of 450 eV, real-space projectors, Gaussian smearing of 0.15 eV, a shifted 3×3 mesh, and the Coulomb kernel cut off across the vacuum. The PAW files are Ru, C, S_GW, O and H. Each energy is the difference of two self-consistent total energies, with and without the hole (ΔSCF). The hole is spherical and has no spin, and the rest of the core is frozen. The runs have no spin. The electron goes to the Fermi level. Our own classical correction, for a charge and its mirror image with the calculated dipole, takes out the repulsion of the hole's periodic images. Charges are Bader's, from critic2, and count the hole's own. They're only a rough guide to a shift, since a hole makes its atom's basin swell, and the border between two atoms of one element moves easily. So a species' gain of Bader electrons overstates what the hole draws from the slab, most of all where its atom is bonded to the surface. A bond here is a distance within about 0.4 Å of the sum of two covalent radii.", "scale": "The calculation gives only differences, so each functional is made to match one measured line of each element, which no shift depends on: O 1s at 539.9 eV in H2O gas (as given by Ozaki et al., 2016); S 2p3/2 at 170.2 eV in H2S gas (as given by Jolly, 1980); C 1s at 290.84 eV in CH4 gas (as given by Wang and Chong, 2025); Ru 3d5/2 at 280 eV from the Fermi level in ruthenium (as given by the X-Ray Data Booklet).", "known_errors": "Our lab check was on faces of metals, clean and with atoms or small molecules. r²SCAN missed 19 measured shifts of the substrate's own top atoms by 0.07 eV on average, or 20% of their mean size (RPBE by 0.06 eV and PBEsol by 0.06 eV), and by 0.1 at most, and had the right sign in 15 of the 15 of 0.2 eV or more. It missed 34 binding energies by 0.20 eV on average, or 0.05% (RPBE by 0.26 eV and PBEsol by 0.27 eV), and by 0.7 at most. In a change of those from one species or surface to another it missed by 0.29 eV, or 23% of the changes' mean size. That met our own marks. It had no case like this one, with such a species on this sort of substrate, so these values' errors may be larger. On the molecules by which we chose the PAW files, r²SCAN's shifts differed on average from those of all-electron PySCF, whose whole core relaxes, by 0.03 eV for O (2%; 8 molecules; 0.05 eV in the final-state part alone), 0.29 eV for S (6%; 6 molecules; 0.05 eV in the final-state part alone), 0.05 eV for C (1%; 10 molecules; 0.03 eV in the final-state part alone) and 0.34 eV for Ru (5%; 3 molecules; 0.07 eV in the final-state part alone). In tests on Al, Cu or Ru, a line moved by 0.02 eV on average and 0.07 at most with the holes twice as far apart, at the same coverage (6 holes, in PBEsol); by 0.01 eV on average and 0.02 at most with a finer k-mesh (6 holes, in PBEsol); by 0.04 eV on average and 0.14 at most with a cutoff of 600 eV and exact projectors (6 holes, in r²SCAN). At the top of a tall species the holes' distance moved one by 0.11 eV. No thicker slab of a metal was tested. No shift of a surface species from a free molecule was checked against measurements, and such a one also has the error of the face's vacuum level. The lines are for this coverage, and include the field of the species in the other cells. In three PBEsol tests outside metals, a quarter of the coverage moved a line by 0.14 to 0.37 eV, or 14 to 27% of the species' change to the vacuum level. A line also depends on its structure: bonds 0.02 Å shorter moved one molecule's Hf 4f by 0.22 eV.", "substrate": {"about": "Its own lines are of a hole in a supercell of 96 atoms of the bulk crystal, at the slab's calculated lattice. The scales' crystals have lattices of their own, so even a pure metal's line can differ a little from the one that sets its scale.", "binding_energy_eV": {"Ru 3d5/2": {"r²SCAN": 279.99, "RPBE": 280.0, "PBEsol": 279.99}}, "clean_face's_work_function_eV": {"r²SCAN": 5.05, "RPBE": 4.87, "PBEsol": 5.17}, "work_function_with_the_species_in_r²SCAN_eV": 3.48}, "lines": [{"line": "O 1s", "atom": "O1", "which_is": "O in MeSO3H, bonded to S, and to Ru of the surface", "atoms_like_it_with_itself": 2, "bond_lengths_ang": {"S": [1.45], "surface Ru": [2.31]}, "height_over_the_clean_face's_outermost_heavy_atom_ang": 2.3, "binding_energy_eV": {"r²SCAN": 532.82, "RPBE": 532.69, "PBEsol": 532.74}, "shifts": [{"from": "free MeSO3H's O bonded to S", "eV": {"r²SCAN": -0.57, "RPBE": -0.77, "PBEsol": -0.6}, "initial-state_part_in_r²SCAN_eV": 2.19, "final-state_part_in_r²SCAN_eV": -2.76}], "in_r²SCAN": {"bader_charge_without_and_with_the_hole_e": [-1.31, -0.79], "species'_gain_of_bader_electrons_with_the_hole": 0.43, "correction_for_the_hole's_images_already_included_eV": -0.04}}, {"line": "S 2p3/2", "atom": "S2", "which_is": "S in MeSO3H, bonded to 3 O and C", "atoms_like_it_with_itself": 1, "bond_lengths_ang": {"O": [1.45, 1.45, 1.56], "C": [1.75]}, "height_over_the_clean_face's_outermost_heavy_atom_ang": 2.9, "binding_energy_eV": {"r²SCAN": 169.27, "RPBE": 168.93, "PBEsol": 168.78}, "shifts": [{"from": "free MeSO3H's S bonded to 3 O and C", "eV": {"r²SCAN": -0.55, "RPBE": -0.73, "PBEsol": -0.6}, "initial-state_part_in_r²SCAN_eV": 2.09, "final-state_part_in_r²SCAN_eV": -2.64}], "in_r²SCAN": {"bader_charge_without_and_with_the_hole_e": [3.12, 2.18], "species'_gain_of_bader_electrons_with_the_hole": 0.56, "correction_for_the_hole's_images_already_included_eV": -0.04}}, {"line": "C 1s", "atom": "C3", "which_is": "C in MeSO3H, bonded to 3 H and S", "atoms_like_it_with_itself": 1, "bond_lengths_ang": {"H": [1.09, 1.09, 1.09], "S": [1.75]}, "height_over_the_clean_face's_outermost_heavy_atom_ang": 4.6, "doubt": "With a hole in every cell the work function is under 2 eV, so the species probably draws too many electrons. In one such test, putting the holes twice as far apart cut those by 30%, and the line by 0.11 eV. The hole draws much of an electron from the slab, although it lies over 4 Å above the surface. That state may be weak in a spectrum, whose main line would then lie higher.", "binding_energy_eV": {"r²SCAN": 287.02, "RPBE": 286.85, "PBEsol": 286.78}, "shifts": [{"from": "free MeSO3H's C bonded to 3 H and S", "eV": {"r²SCAN": -0.07, "RPBE": -0.3, "PBEsol": -0.15}, "initial-state_part_in_r²SCAN_eV": 1.69, "final-state_part_in_r²SCAN_eV": -1.76}], "in_r²SCAN": {"bader_charge_without_and_with_the_hole_e": [-0.21, -1.2], "species'_gain_of_bader_electrons_with_the_hole": 0.58, "correction_for_the_hole's_images_already_included_eV": -0.11}}, {"line": "O 1s", "atom": "O4", "which_is": "O in MeSO3H, bonded to H and S", "atoms_like_it_with_itself": 1, "bond_lengths_ang": {"H": [1.02], "S": [1.56]}, "height_over_the_clean_face's_outermost_heavy_atom_ang": 3.1, "binding_energy_eV": {"r²SCAN": 533.63, "RPBE": 533.48, "PBEsol": 533.49}, "shifts": [{"from": "free MeSO3H's O bonded to H and S", "eV": {"r²SCAN": -1.62, "RPBE": -1.76, "PBEsol": -1.59}, "initial-state_part_in_r²SCAN_eV": 1.45, "final-state_part_in_r²SCAN_eV": -3.07}], "in_r²SCAN": {"bader_charge_without_and_with_the_hole_e": [-1.3, -0.82], "species'_gain_of_bader_electrons_with_the_hole": 0.64, "correction_for_the_hole's_images_already_included_eV": -0.04}}, {"line": "Ru 3d5/2", "atom": "Ru5", "which_is": "surface Ru bonded to 9 Ru, and to O of the species", "atoms_like_it_with_itself": 2, "bond_lengths_ang": {"Ru": "2.59 to 2.75", "species O": [2.31]}, "height_over_the_clean_face's_outermost_heavy_atom_ang": 0.0, "binding_energy_eV": {"r²SCAN": 279.76, "RPBE": 279.76, "PBEsol": 279.79}, "shifts": [{"from": "the substrate's own line", "eV": {"r²SCAN": -0.23, "RPBE": -0.24, "PBEsol": -0.2}, "initial-state_part_in_r²SCAN_eV": -0.17, "final-state_part_in_r²SCAN_eV": -0.06}], "in_r²SCAN": {"bader_charge_without_and_with_the_hole_e": [0.1, -0.18], "correction_for_the_hole's_images_already_included_eV": 0.0}}], "agreement_of_the_functionals": {"shifts_whose_sign_they_agree_on": 4, "shifts_whose_sign_they_disagree_on": 0, "other_shifts_within_0.1_eV_of_zero_in_one_or_more": 1, "their_mean_span": "0.16 eV, or 27% of the shifts' mean size"}, "clean_face's_top_atoms'_binding_energies_in_r²SCAN_eV": ["Ru bonded to 9 Ru, 0.0 Å deep: 279.65", "Ru bonded to 12 Ru, 2.0 Å deep: 280.16"], "structure": {"about": "In Å, with z along the outward normal. The atoms with lines are numbered, and the rest of the species and the slab's nearest atoms follow.", "cell_ang": [[10.788, 0.0, 0.0], [-5.394, 9.343, 0.0], [0.0, 0.0, 22.0]], "atoms": ["O1 0.00 0.00 0.00", "S2 -0.92 0.95 0.61", "C3 -0.43 1.18 2.27", "O4 -2.33 0.32 0.82", "Ru5 0.12 -0.12 -2.30", "O -1.03 2.25 -0.03", "H -1.14 1.85 2.74", "H 0.57 1.61 2.24", "H -0.42 0.20 2.76", "H -2.83 0.26 -0.07", "Ru -1.24 2.26 -2.31", "Ru -2.62 -0.12 -2.36", "Ru 0.12 -1.66 -4.38", "Ru -1.23 0.68 -4.38", "Ru 1.47 0.67 -4.38", "Ru 1.48 -2.45 -2.34", "Ru -1.24 -2.45 -2.34", "Ru 2.83 -0.10 -2.34", "Ru 1.51 2.26 -2.35", "Ru -3.94 2.22 -2.34", "Ru -5.27 -0.10 -2.33", "Ru 0.13 4.59 -2.34"]}, "run_times": ["the ground state of a slab in VASP, in PBEsol and then RPBE and then r²SCAN (73 atoms): 2,305 s on 16 vCPUs (AMD EPYC).", "a core hole of a slab in VASP, in PBEsol and then RPBE and then r²SCAN, 5 runs (73 atoms): 1,418 to 2,434 s each on 16 vCPUs (AMD EPYC)."]}